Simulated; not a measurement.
{"formula": "RbUCl5", "space_group": "C2/c", "property": "refractive index and optical absorption", "method": {"name": "r²SCAN+U by independent particles, moved to HSE06's gap, without excitons, local fields, phonons or spin–orbit coupling", "program": "dft", "known_error": "We have no test on magnets, and in our tests on 54 other crystals with direct gaps over 1.2 eV, it missed the refractive index measured below the gap by 3% on average."}, "notes": ["In a magnet one shift for all transitions is crude, and those within an ion's own shell, which colour many such crystals, are missing. With uranium, spin–orbit coupling could lower the edge by anything from almost nothing to about 1.2 eV, and no value from this spectrum is corrected for that. If p, d or f levels of uranium form a band edge, spin–orbit coupling mixes them, which can brighten a weak or forbidden transition, though not one that parity forbids. r²SCAN+U misplaces the f levels of uranium, so the transitions from or to them are unreliable.", "Spin–orbit coupling, which is left out, splits a partly filled f shell, and may change the gap and this spectrum markedly.", "The onsets share the error of HSE06's gap. We have no test on such magnets, and in our tests on four magnetic dioxides of actinides HSE06 missed the measured gap by 0.3 eV on average.", "Coordinates of k are in the reciprocal axes of the conventional cell.", "The remaining notes are on the crystal's structure and ground state.", "The ground state's moments on uranium are the spins alone, without the orbital moments that spin–orbit coupling brings. The real moments on uranium, and their order, may be quite different, or they may vanish.", "In our tests on UO₂, CeO₂ and CeF₃, the gap in r²SCAN+U was about 1 to 3 eV too narrow (against the measured gaps in Chen and Kaltsoyannis, J. Phys. Chem. C 126, 11426, 2022; Lukens et al., Chemical Science, 2023; and Itoh et al., Journal of Luminescence, 2009).", "With spin–orbit coupling a gap in r²SCAN+U is usually too narrow, so it needn't be nearer the real one than the gap without.", "r²SCAN+U can choose the wrong magnetic order, or give one to a crystal that really has none."], "caution": "The crystal's structure or ground state is in some doubt; see the notes after the results.", "values": {"refractive_index_at_long_wavelengths": 1.65, "electronic_permittivity": 2.72, "refractive_index_at_589_nm": 1.68, "refractive_index_at_589_nm_by_polarisation": {"at 12° from c": 1.64, "along b": 1.69, "at 35° from a": 1.7}, "birefringence_at_long_wavelengths": 0.056, "birefringence_at_589_nm": 0.062, "abbe_number": 33, "onset_of_direct_absorption_at_1_per_μm_eV": 4.53, "onset_above_band_gap_eV": 1.15, "onset_of_direct_absorption_at_10_per_μm_eV": 4.92, "direct_absorption_at_589_nm_per_μm": 0, "efficiency_of_an_ideal_solar_cell_0.5_μm_thick_by_direct_absorption_percent": 0.1}, "structure": {"cell": {"a": 12.138, "b": 8.345, "c": 10.854, "beta": 113.33}, "sites": [["Rb", "4e", 0, 0.4732, 0.25], ["U", "4a", 0, 0, 0], ["Cl", "4e", 0, 0.0621, 0.25], ["Cl", "8f", 0.0899, 0.2863, 1.0142], ["Cl", "8f", 0.2099, 0.123, 0.6175]], "relaxed_in": "r²SCAN+U (U = 1 eV on uranium)", "starting_structure": "a calculated one from the Alexandria database"}, "ground_state": {"method": "r²SCAN+U", "program": "dft", "energy_above_hull_meV_per_atom": 27, "magnetic_order": "antiferromagnetic"}, "notes_on_the_results": {"notes": ["Every transition is moved up by 1.40 eV, which makes the least direct gap 3.38 eV, as in HSE06. That is also its band gap.", "The transition across r²SCAN+U's least direct gap, at the zone-boundary point k = (0.5, 0.5, 0), is forbidden or nearly so: its Kane energy 2|p|²/m is under 0.01 eV. No transition at that point up to 3.0 eV higher has a mean Kane energy of 1 eV.", "Direct absorption that is under 1 per μm, but can still matter in a thick piece, begins at the least direct gap of 3.38 eV.", "The polarisations' onsets lie close together: their spread, from where one reaches 1 per μm to where all do, is 0.03 eV.", "Up to 10 eV, the mean ε₂, smoothed by 0.1 eV, has 6 peaks, of which the lowest in energy and the most prominent are 0.88 at 5.0 eV, 1.5 at 5.9 eV, 2.3 at 7.0 eV and 2.9 at 7.9 eV.", "The remaining notes are on the crystal's structure and ground state.", "The crystal's relaxation moved far from the starting structure."]}, "run_times": {"this_property": ["HSE06 single point with band energies (14 atoms, 18 k-points, bands at 5 k-points, spin-polarised): 22 min on 16 vCPUs (Intel Xeon).", "HSE06 single point with band energies (14 atoms, 18 k-points, bands at 7 k-points, spin-polarised): 15 min on 32 vCPUs (Intel Xeon).", "PBEsol+U single point, 2 runs (14 atoms, 9 k-points, spin-polarised): 20 s to 3.6 min each on 4 vCPUs (Intel Xeon).", "PBEsol+U search for the lowest filling of the orbitals (14 atoms, 9 k-points, spin-polarised, light settings): 4.2 min on 4 vCPUs (Intel Xeon).", "r²SCAN+U single point with independent-particle optics, 2 runs (14 atoms, 75 k-points, spin-polarised): 5.5 min (1 k-point for the optics, 53 empty bands) and 22 min (110 empty bands, k·p interpolation between the k-points) on 16 vCPUs (Intel Xeon).", "Together these used 22 vCPU-hours."]}}